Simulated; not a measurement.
{"material": "amorphous SiO₂/largely crystalline HfO₂ with an oxide layer of 75% V and 25% Lu", "family": "dipole layers between amorphous silica and largely crystalline hafnia", "design": {"dopant": "Lu", "codopant": "V", "share": 75}, "added_cations_1e14_per_cm2": {"Lu": 1.81, "V": 5.44}, "method": "Learned potentials made this structure. NEP89 quenched the two films, and PET-MAD relaxed them, and then, with every mass set to 25 u, melted the middle of the stack at 5000 K, held it at 3200 K for 4.5 ps, cooled it to 1400 K in 9 ps and then to 100 K, and relaxed it. r²SCAN at 500 eV (PAW, Γ point, dipole correction) then relaxed it for up to 12 steps, towards 0.12 eV/Å. Atoms tagged 0 stayed where the potentials put them, and those tagged 2 moved as one body. The undoped stacks' and crystalline oxides' values were calculated beforehand in the DFT code, with the same PAW files. A threshold shift is the vacuum step of a blank, which is the same stack with a layer of HfO₂, less this stack's.", "check_against_measurements": "This method missed its check: for six elements, differences between mean shifts were 0.32 V off, where 0.25 was allowed and predicting no change gives 0.44. That supports a large change's direction, and not its size. The other quantities are unchecked. No measured shift was compared for Lu. No measured shift was compared for V.", "limits": "There is no silicon channel, gate metal or fixed charge, and the layer was put at the interface by hand. The potentials have no explicit long-range electrostatics. PET-MAD's energies favour large dipoles more than r²SCAN's do, so it probably exaggerates differences between layers. The slab's free faces can set its gap. The melt's height is fixed by an assumed volume for each oxide, which the added thickness mostly repeats.", "note": "This is one small glass. Its step scatters from glass to glass by 0.6 to 1.2 V, depending on the layer, so only the mean of many is a prediction. A state's shares are as the DFT code divides it among the atoms, and another division would give other shares.", "zero_of_the_shifts": "The blank only adds HfO₂ to HfO₂, which should shift nothing, yet its vacuum step lies 0.26 ± 0.05 V from that of the stack with no layer, for an unknown cause. So the zero of these shifts is unsure by about that much, and those from the blank were mostly more negative than the measured ones. This layer's mean shift is negative from the blank and positive from the stack with no layer, so the calculation doesn't show which way it moves a threshold.", "threshold_shift_of_all_cells_V": {"mean": -0.112, "standard_error": 0.066, "cells": 127, "mean_from_the_stack_with_no_layer": 0.15}, "r2SCAN": {"vacuum_step_hafnia_less_silica_eV": -0.651, "slab_gap_eV": 1.41, "highest_filled_state_shares": {"O": 0.95, "Si": 0.0, "Hf": 0.04, "Lu": 0.0, "V": 0.0}, "lowest_empty_state_shares": {"O": 0.29, "Si": 0.03, "Hf": 0.0, "Lu": 0.0, "V": 0.69}, "threshold_shift_V": -0.579, "largest_force_left_eV_per_angstrom": 0.084, "dopants": {"Lu": {"effective_coordination_number": 4.25, "oxygen_bond_angstrom": 2.13, "share_of_its_oxygens_on_Si": 0.56, "share_of_its_oxygens_on_Hf": 0.56}, "V": {"effective_coordination_number": 3.76, "oxygen_bond_angstrom": 1.704, "share_of_its_oxygens_on_Si": 0.38, "share_of_its_oxygens_on_Hf": 0.5}}, "Si_O_Si_bridges": 40, "oxygens_on_one_Si": 16, "O_O_bonds": 0}, "structure_from_the_learned_potentials": {"cell_angstrom": [10.5, 10.5, 30.0], "elements": "O Si O O Si Si O O O O O Si O Si O Si O O Si O O O O Si Si O Si O Si O Si O O O Si Si O O Si O O O Si O Si O Si Si Si O O O Si Si O O O Si O O O O O O O Si O O O O O O O O O Hf Hf O O O O O O O O Hf O O O O O O O Hf O O O O O O Hf Hf O O O O Hf O Hf Hf O O O Hf Hf O O O O Hf O O O Hf O Hf O O O Hf Hf Hf O Hf O Hf O Hf Hf Hf Hf O O Hf O O O O Lu V V O V O O O O O O O Lu O O V V O O O V O", "tags": "10000011001001100010110110111100101010111001000100110000111000100000101021221112222212211222121221111221111112211112122111212222222222111122111111111111111111111111111111", "positions_angstrom": [[8.569, 9.172, 9.698], [5.124, 1.172, 6.313], [5.323, 3.706, 8.651], [8.865, 1.651, 6.016], [7.66, 2.62, 6.535], [10.136, 1.412, 6.986], [7.87, 1.12, 12.395], [3.575, 0.479, 10.542], [8.237, 4.099, 6.282], [4.528, 6.225, 8.657], [0.981, 8.247, 12.667], [8.641, 9.618, 8.143], [7.549, 8.554, 5.291], [3.646, 0.82, 12.155], [3.182, 2.27, 12.514], [0.167, 6.698, 8.677], [8.772, 8.165, 7.441], [3.753, 8.69, 9.118], [2.912, 10.01, 9.471], [9.89, 0.076, 7.864], [1.028, 3.259, 10.288], [2.598, 10.256, 12.849], [0.75, 8.021, 7.881], [8.698, 5.282, 11.392], [1.058, 9.869, 13.136], [2.434, 0.303, 8.177], [7.514, 8.275, 10.578], [8.184, 6.88, 11.152], [3.534, 5.668, 11.461], [3.511, 4.612, 10.207], [5.025, 7.752, 8.702], [9.002, 6.321, 5.473], [6.273, 1.502, 10.289], [10.246, 2.674, 8.015], [9.423, 1.351, 11.992], [6.013, 2.256, 8.848], [9.409, 1.741, 10.412], [3.163, 4.462, 7.254], [10.098, 3.035, 9.659], [5.013, 6.029, 12.083], [6.881, 9.433, 11.522], [3.552, 1.296, 5.933], [1.809, 5.321, 6.952], [0.702, 9.888, 14.68], [9.44, 5.14, 6.501], [1.423, 5.681, 8.504], [2.34, 0.419, 6.567], [8.443, 6.703, 15.304], [8.935, 7.883, 5.832], [7.305, 10.165, 7.418], [1.575, 9.348, 10.235], [10.099, 2.482, 12.935], [4.047, 4.688, 8.646], [1.264, 8.144, 6.332], [5.156, 1.198, 7.951], [0.493, 4.634, 6.231], [6.256, 7.796, 9.704], [6.558, 0.549, 11.628], [9.148, 4.368, 10.107], [9.471, 5.82, 7.978], [0.996, 1.225, 6.161], [10.416, 8.448, 5.428], [9.725, 5.102, 12.625], [2.024, 6.709, 6.085], [6.22, 2.295, 5.823], [6.49, 9.203, 6.37], [7.465, 2.416, 8.139], [5.609, 8.139, 7.226], [0.097, 7.019, 10.263], [2.268, 9.375, 6.044], [2.5, 5.278, 12.568], [5.518, 10.246, 5.636], [4.298, 5.036, 24.659], [7.84, 3.502, 17.548], [6.783, 10.285, 22.891], [8.258, 3.285, 24.278], [7.222, 5.592, 18.311], [6.673, 9.824, 18.552], [6.109, 1.589, 16.764], [1.533, 3.282, 22.892], [4.301, 8.534, 24.655], [6.78, 3.286, 22.895], [9.505, 3.294, 22.691], [4.301, 1.535, 24.656], [7.29, 4.555, 11.927], [5.668, 5.036, 23.186], [4.258, 10.287, 22.698], [2.222, 1.641, 16.193], [5.075, 1.549, 20.985], [1.533, 6.782, 22.894], [1.858, 1.53, 24.706], [9.553, 1.537, 24.644], [1.66, 0.1, 19.957], [0.42, 5.032, 23.177], [5.373, 5.045, 21.144], [7.112, 8.536, 24.706], [1.858, 5.03, 24.707], [10.321, 1.694, 21.102], [10.492, 8.568, 17.01], [9.586, 0.893, 18.442], [9.73, 3.918, 14.385], [0.423, 8.531, 23.175], [4.254, 6.787, 22.7], [0.38, 6.214, 18.857], [5.439, 6.46, 18.771], [8.925, 0.199, 16.046], [5.928, 1.375, 18.712], [10.112, 3.37, 18.952], [4.026, 5.214, 17.558], [0.423, 1.531, 23.174], [7.114, 1.534, 24.705], [0.064, 8.463, 20.942], [8.25, 9.76, 20.568], [10.256, 10.463, 20.182], [4.31, 3.378, 20.575], [1.858, 8.533, 24.706], [8.27, 5.034, 20.054], [6.782, 6.785, 22.896], [1.536, 10.282, 22.889], [9.736, 6.701, 20.44], [1.334, 3.747, 14.588], [10.118, 2.788, 16.292], [9.551, 5.037, 24.651], [8.896, 3.192, 20.682], [9.553, 8.534, 24.646], [8.259, 6.783, 24.279], [4.253, 3.29, 22.7], [9.506, 6.786, 22.69], [7.111, 5.035, 24.709], [3.004, 3.281, 24.284], [8.259, 10.283, 24.276], [5.67, 1.534, 23.184], [9.509, 10.286, 22.69], [3.005, 10.281, 24.282], [0.253, 4.97, 21.086], [6.251, 3.299, 15.888], [3.248, 8.375, 20.482], [4.421, 6.83, 20.511], [3.005, 6.781, 24.284], [5.671, 8.535, 23.184], [3.474, 10.326, 20.522], [5.514, 4.065, 13.919], [3.207, 5.37, 19.581], [1.385, 4.357, 19.474], [9.85, 5.81, 15.312], [8.768, 8.225, 14.851], [7.277, 6.208, 14.216], [8.044, 6.612, 16.854], [0.876, 6.614, 16.865], [2.285, 3.198, 15.988], [6.248, 5.264, 13.112], [5.922, 5.063, 16.769], [1.401, 7.877, 11.066], [5.835, 8.401, 20.954], [5.215, 0.596, 12.536], [1.896, 4.247, 17.46], [2.434, 2.921, 20.268], [2.909, 7.126, 10.905], [3.981, 3.68, 16.007], [8.085, 7.396, 19.358], [1.572, 3.473, 12.277], [5.06, 3.317, 18.728], [4.286, 0.315, 18.858], [7.147, 8.849, 19.799], [9.805, 9.415, 15.7], [2.944, 6.592, 16.787], [7.903, 3.447, 14.79], [10.41, 0.065, 12.228], [9.298, 2.441, 17.688], [7.54, 2.086, 19.929]]}, "structure_after_r2SCAN": {"cell_angstrom": [10.5, 10.5, 30.0], "elements": "O Si O O Si Si O O O O O Si O Si O Si O O Si O O O O Si Si O Si O Si O Si O O O Si Si O O Si O O O Si O Si O Si Si Si O O O Si Si O O O Si O O O O O O O Si O O O O O O O O O Hf Hf O O O O O O O O Hf O O O O O O O Hf O O O O O O Hf Hf O O O O Hf O Hf Hf O O O Hf Hf O O O O Hf O O O Hf O Hf O O O Hf Hf Hf O Hf O Hf O Hf Hf Hf Hf O O Hf O O O O Lu V V O V O O O O O O O Lu O O V V O O O V O", "tags": "10000011001001100010110110111100101010111001000100110000111000100000101021221112222212211222121221111221111112211112122111212222222222111122111111111111111111111111111111", "positions_angstrom": [[8.525, 9.218, 9.709], [5.124, 1.172, 6.313], [5.323, 3.706, 8.651], [8.865, 1.651, 6.016], [7.66, 2.62, 6.535], [10.136, 1.412, 6.986], [7.749, 1.08, 12.398], [3.496, 0.475, 10.563], [8.237, 4.099, 6.282], [4.528, 6.225, 8.657], [0.819, 8.347, 12.642], [8.641, 9.618, 8.143], [7.549, 8.554, 5.291], [3.504, 0.858, 12.168], [2.936, 2.281, 12.497], [0.167, 6.698, 8.677], [8.772, 8.165, 7.441], [3.753, 8.69, 9.118], [2.891, 9.999, 9.471], [9.89, 0.076, 7.864], [0.847, 3.359, 10.376], [2.496, 10.264, 12.882], [0.75, 8.021, 7.881], [8.508, 5.318, 11.32], [0.927, 9.97, 13.12], [2.434, 0.303, 8.177], [7.453, 8.328, 10.577], [8.097, 6.933, 11.138], [3.397, 5.659, 11.398], [3.434, 4.596, 10.163], [5.025, 7.752, 8.702], [9.002, 6.321, 5.473], [6.2, 1.52, 10.294], [10.246, 2.674, 8.015], [9.268, 1.425, 11.973], [6.013, 2.256, 8.848], [9.246, 1.81, 10.393], [3.163, 4.462, 7.254], [9.972, 3.086, 9.652], [4.89, 6.122, 11.901], [6.725, 9.454, 11.488], [3.552, 1.296, 5.933], [1.809, 5.321, 6.952], [0.441, 10.033, 14.624], [9.44, 5.14, 6.501], [1.423, 5.681, 8.504], [2.34, 0.419, 6.567], [7.958, 7.006, 15.141], [8.935, 7.883, 5.832], [7.305, 10.165, 7.418], [1.513, 9.37, 10.194], [9.775, 2.586, 12.972], [4.047, 4.688, 8.646], [1.264, 8.144, 6.332], [5.156, 1.198, 7.951], [0.493, 4.634, 6.231], [6.258, 7.803, 9.666], [6.421, 0.564, 11.636], [8.974, 4.406, 10.04], [9.471, 5.82, 7.978], [0.996, 1.225, 6.161], [10.416, 8.448, 5.428], [9.52, 5.175, 12.562], [2.024, 6.709, 6.085], [6.22, 2.295, 5.823], [6.49, 9.203, 6.37], [7.465, 2.416, 8.139], [5.609, 8.139, 7.226], [0.004, 7.051, 10.242], [2.268, 9.375, 6.044], [2.411, 5.278, 12.547], [5.518, 10.246, 5.636], [3.263, 5.511, 24.579], [7.126, 4.062, 17.39], [5.747, 10.76, 22.812], [7.222, 3.76, 24.199], [6.474, 6.135, 18.128], [5.691, 10.251, 18.426], [5.435, 2.073, 16.715], [0.497, 3.757, 22.813], [3.265, 9.009, 24.576], [5.744, 3.761, 22.816], [8.47, 3.768, 22.611], [3.265, 2.01, 24.576], [7.086, 4.605, 11.841], [4.632, 5.511, 23.106], [3.223, 10.762, 22.619], [1.592, 1.941, 16.305], [4.151, 2.005, 20.901], [0.498, 7.257, 22.815], [0.823, 2.005, 24.626], [8.517, 2.012, 24.565], [0.697, 0.549, 19.843], [-0.616, 5.507, 23.098], [4.435, 5.51, 21.072], [6.077, 9.011, 24.627], [0.822, 5.504, 24.628], [9.343, 2.148, 21.005], [9.868, 8.947, 16.925], [8.617, 1.321, 18.31], [9.234, 4.101, 14.323], [-0.613, 9.006, 23.096], [3.219, 7.262, 22.621], [-0.457, 6.656, 18.787], [4.639, 6.876, 18.692], [8.51, 0.516, 15.712], [5.021, 1.825, 18.632], [9.286, 3.787, 18.887], [3.31, 5.592, 17.517], [-0.612, 2.006, 23.095], [6.078, 2.009, 24.626], [-0.922, 8.942, 20.855], [7.259, 10.296, 20.441], [9.302, 10.917, 20.096], [3.396, 3.835, 20.513], [0.823, 9.008, 24.627], [7.412, 5.523, 19.881], [5.746, 7.26, 22.817], [0.5, 10.757, 22.81], [8.843, 7.158, 20.329], [0.82, 3.982, 14.592], [9.438, 3.12, 16.271], [8.516, 5.512, 24.572], [7.985, 3.682, 20.586], [8.518, 9.008, 24.567], [7.223, 7.258, 24.2], [3.218, 3.765, 22.621], [8.47, 7.261, 22.611], [6.076, 5.51, 24.629], [1.968, 3.756, 24.205], [7.224, 10.758, 24.197], [4.635, 2.009, 23.105], [8.473, 10.76, 22.611], [1.97, 10.756, 24.202], [-0.697, 5.409, 20.999], [5.634, 3.749, 15.799], [2.353, 8.835, 20.324], [3.54, 7.292, 20.404], [1.969, 7.256, 24.205], [4.636, 9.01, 23.104], [2.519, 10.791, 20.402], [5.002, 4.262, 13.768], [2.342, 5.821, 19.512], [0.531, 4.819, 19.431], [9.292, 6.031, 15.235], [8.423, 8.469, 14.614], [6.834, 6.477, 14.037], [7.417, 7.047, 16.648], [0.196, 6.966, 16.808], [1.664, 3.497, 16.063], [6.002, 5.318, 13.01], [5.186, 5.525, 16.641], [1.272, 7.936, 11.058], [4.932, 8.857, 20.841], [5.082, 0.676, 12.544], [1.162, 4.601, 17.443], [1.519, 3.366, 20.244], [2.728, 7.116, 10.87], [3.329, 4.007, 15.992], [7.244, 7.915, 19.201], [1.318, 3.536, 12.406], [4.137, 3.751, 18.65], [3.347, 0.806, 18.756], [6.22, 9.312, 19.676], [9.384, 9.71, 15.494], [2.239, 6.952, 16.705], [7.323, 3.859, 14.644], [10.374, 0.226, 12.148], [8.493, 2.894, 17.618], [6.63, 2.609, 19.782]]}, "run_times": ["melt and quench of 2 cells with the learned potential PET-MAD, 64 runs (170 atoms): 2,165 to 5,495 s each on 4 vCPUs (AMD EPYC, Intel Xeon).", "r²SCAN relaxation, 128 runs (170 atoms): 115 to 897 s each on 16 vCPUs (AMD EPYC, Intel Xeon).", "HSE06 single point, 4 runs (170 atoms): 672 to 1,406 s each on 16 vCPUs (AMD EPYC, Intel Xeon)."]}